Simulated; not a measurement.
{"step": "SiBr2N(CH3)2* → SiBrN(CH3)2* + Br*", "face": "tetragonal WSi₂(112)", "about": "Part of a network of reactions for the thermal atomic layer deposition of WSi2 on itself. The slab was cut from the crystal at rev-vdW-DF2's lattice (a = 3.226, c = 7.858 Å), and is 8.4 Å thick, with its lowest 57% of atoms held and Si outermost. In rev-vdW-DF2 it had the lowest surface energy of 19 endings of 9 low-index faces that aren't polar, each in its smallest cell, at chemical potentials midway between those of the film's equilibria with its two neighbouring solids. In rev-vdW-DF2's tests of this slab with Cl, CO and an adatom, a finer k-mesh than the energies' moved an energy of adsorption by up to 0.005 eV (0.3%), a wider cell (where the site was the same) by 0.04 eV (2.4%), and more held layers by 0.09 eV (5.5%), where the percentages are of those energies' mean size. Its outer atoms shift off their symmetric places, in patterns that lie within 0.02 eV a cell of one another. The film is taken to be this form of the crystal, though it may grow in another, or be amorphous.", "method": "Plane-wave PAW DFT in our DFT code. rev-vdW-DF2 made the structures and vibrations, from starts that learned potentials proposed, and r²SCAN+rVV10, optB88-vdW and RPBE are single points on those structures. optB88-vdW is close kin to rev-vdW-DF2, so their agreement shows little, and RPBE has no dispersion, so it binds large fragments too weakly. A star marks what is adsorbed. Each fragment is alone in its cell on a clean face, where a film that grows is crowded and rough. Energies are electronic, with no zero-point energy unless they say so. The slab is W24Si60, with its lowest 48 atoms held, in a cell of 1.24 nm² by 25 Å, with a dipole correction. Its k-mesh is 2×2 shifted for structures and 3×3 for energies, which are extrapolated from a Gaussian smearing of 0.2 eV. Each energy had a search for lower electronic states. rev-vdW-DF2's also tested for a magnet, and the other methods have spin only where it found one. Wavenumbers are with the slab held still, so by the reduced mass the stretch of a bond to one of its atoms is too low, by up to about half where that atom is much the lighter. Reactants and products are each at their lowest found, and apart, from runs that aren't among those timed here. Atoms count as bonded within 1.22 times the sum of their covalent radii plus 0.1 Å, and hollows of different stacking aren't told apart.", "search": "The learned potential PET-MAD began 18 scans and 40 guesses with the bonds half made, and refined the lowest, which it also tried at 24 other places. Another learned potential climbed from 32 copies of the lowest tops. DFT tried 3 of the lowest paths, and a lower one may exist. Moves between sites and conformers are taken to be faster than the step. One calculator jumped between all these structures, which is the likely cause of any warning on its trajectory's energy.", "known_errors": ["Against 15 barriers of small molecules on Ru, Rh, Ir and NiAl, derived from measurements (three are those of functionals that match molecular beams, one of them RPBE), the mean absolute error was 0.41 eV (46% of the mean size) in rev-vdW-DF2, 0.50 (55%) in r²SCAN+rVV10, 0.35 (39%) in optB88-vdW and 0.16 (18%) in RPBE. On average rev-vdW-DF2 put the 7 from the gas 0.56 eV (77%) too low, the 5 splittings on the surface 0.29 eV (31%) too low and the 3 recombinations 0.28 eV (22%) too high. In rev-vdW-DF2, 29 differences between them of over 0.2 eV (0.87 on average) were 58% off, and 86% had the right sign. So rev-vdW-DF2 missed our pass mark (0.2 eV and 25%, with differences under 50% off and 85% right in sign). RPBE met it. Trends between faces are barely tested. No measured case had a halogen, a precursor or a large ligand, or was on Mo or a silicide.", "A random 162 steps were searched again on PET-MAD alone, about three times as hard and from another seed. In rev-vdW-DF2 its top was over 0.1 eV lower (about 14% of a typical barrier) in 24, and that much higher in 11. Only 10 of the lower ones were converged saddles that lead to the products, and those were at most 0.5 eV lower.", "As a test of the program alone, VASP made r²SCAN+rVV10 single points on the same structures for 1099 steps of smaller fragments without spin. Its barriers differed from our DFT code's by a mean 0.004 eV (0.6% of their mean size), and by at most 0.03."], "outcome": "The top is a saddle that was converged on DFT's forces, with a negative curvature along its mode. DFT relaxations from its two sides gave the structures before and after it. Those could stop at 0.05 eV/Å, so either may be a shelf and no true minimum.", "top_above_the_reactants_eV": {"rev-vdW-DF2": 0.11, "r²SCAN+rVV10": 0.13, "optB88-vdW": 0.13, "RPBE": 0.09, "range": "0.04 eV, 35% of their mean size (0.02 eV without RPBE)"}, "reaction_energy_eV": {"rev-vdW-DF2": -0.18, "r²SCAN+rVV10": -0.21, "optB88-vdW": -0.18, "RPBE": -0.4, "range": "0.22 eV, 91% of their mean size (0.03 eV without RPBE)", "signs": "agree"}, "rates": {"about": "By transition-state theory, at kT/h over the highest in free energy of the top and the two sides, with no tunnelling, diffusion or count of equivalent paths. Where two fragments meet, a constant is per site, and is to be multiplied by both coverages. The adsorbate's atoms vibrate harmonically on a rigid slab, with imaginary modes and those under 50 cm⁻¹ raised to that, which understates the entropy of what is loosely bound.", "°C": [200, 300, 400], "forward": {"rev-vdW-DF2_zero_point_change_to_the_top_eV": -0.02, "rev-vdW-DF2_prefactor_over_the_top_at_300_°C_per_s": "2.9e+12", "log10_rate_constant_per_s": {"rev-vdW-DF2": [11.5, 11.7, 11.8], "r²SCAN+rVV10": [11.2, 11.5, 11.6], "optB88-vdW": [11.3, 11.5, 11.7], "RPBE": [11.7, 11.9, 12.0], "range": [0.5, 0.4, 0.4], "range_without_RPBE": [0.3, 0.2, 0.2]}}, "backward": {"rev-vdW-DF2_zero_point_change_to_the_top_eV": -0.01, "rev-vdW-DF2_prefactor_over_the_top_at_300_°C_per_s": "1.1e+12", "log10_rate_constant_per_s": {"rev-vdW-DF2": [9.0, 9.6, 9.9], "r²SCAN+rVV10": [8.5, 9.1, 9.5], "optB88-vdW": [8.8, 9.4, 9.8], "RPBE": [6.9, 7.8, 8.4], "range": [2.1, 1.8, 1.5], "range_without_RPBE": [0.5, 0.5, 0.4]}}}, "in_rev-vdW-DF2": {"apart": {"SiBr2N(CH3)2*": "N to 1 Si; Si to 1 Si and 1 W", "Br*": "Br to 1 Si", "SiBrN(CH3)2*": "N to 1 Si; Si to 2 Si and 1 W"}, "along_the_path": {"before": {"eV_against_the_top_on_the_structures_mesh": -0.11, "parting_Si10–Br11_Å": 2.3, "bonded": "N to 1 Si; Si to 2 Si and 1 W"}, "top": {"eV_against_the_top_on_the_structures_mesh": 0.0, "parting_Si10–Br11_Å": 2.53, "bonded": "N to 1 Si; Si to 3 Si and 1 W; Br to 1 Si"}, "after": {"eV_against_the_top_on_the_structures_mesh": -0.36, "parting_Si10–Br11_Å": 3.65, "bonded": "N to 1 Si; Si to 2 Si and 1 W; Br to 1 Si"}}, "at_the_top": {"bonds_to_the_slab_Å": {"N5–Si(s)": [1.99], "Si10–W(s)": [2.44], "Si10–Si(s)": [2.77, 2.77, 2.91], "Br11–Si(s)": [2.64]}, "own_bonds_Å": {"C1–N5": 1.49, "N5–C6": 1.49, "N5–Si10": 1.9, "Si10–Br11": 2.53, "Si10–Br12": 2.28}, "bader_charge_e": -0.52, "bader_charges_e": {"C1": 0.28, "N5": -1.5, "C6": 0.28, "Si10": 1.4, "Br11": -0.54, "Br12": -0.64}, "work_function_eV": {"clean": 4.63, "with_it": 3.99}, "d_band_centre_of_the_bonded_atoms_when_clean_eV": -0.31, "largest_move_of_a_slab_atom_Å": 0.3, "wavenumbers_cm-1": "18i 44 57 77 94 116 136 167 191 214 233 242 276 321 366 416 476 520 872 997 1072 1093 1143 1202 1385 1411 1418 1423 1439 1444 2929 2937 3003 3014 3028 3029", "structure_Å": "C1 0.00 0.00 2.53; H2 -0.61 0.67 1.91; H3 1.02 0.42 2.60; H4 -0.45 -0.08 3.53; N5 0.09 -1.35 1.90; C6 0.96 -2.22 2.73; H7 0.54 -2.30 3.75; H8 1.97 -1.79 2.78; H9 1.02 -3.23 2.30; Si10 -1.52 -2.14 1.28; Br11 -1.78 -4.37 2.44; Br12 -3.11 -1.17 2.59; Si(s) 0.77 -1.21 0.03; W(s) -1.31 -2.57 -1.12; Si(s) -2.13 -0.15 -0.54; Si(s) -2.56 -4.50 -0.08"}}, "run_times": ["a search for a fragment's poses with the learned potential PET-MAD (96 atoms): 850 s on 16 vCPUs (Intel Xeon).", "a search for a step's saddles with the learned potential PET-MAD (96 atoms): 640 s on 16 vCPUs (AMD EPYC).", "rev-vdW-DF2 search for a saddle and its ends in our DFT code, with the learned potential PET-MAD choosing the steps, 2 runs (96 atoms): 380 to 461 s each on 16 vCPUs (AMD EPYC, Intel Xeon).", "rev-vdW-DF2 relaxation of a slab in our DFT code (84 atoms): 26 s on 16 vCPUs (AMD EPYC).", "rev-vdW-DF2 single point on a slab in our DFT code, with a search for lower electronic states, 3 runs (84 to 96 atoms): 16 to 207 s each on 16 vCPUs (AMD EPYC).", "r²SCAN+rVV10 single point on a slab in our DFT code, with a search for lower electronic states, 2 runs (84 to 96 atoms): 82 to 404 s each on 16 vCPUs (AMD EPYC, Intel Xeon).", "optB88-vdW single point on a slab in our DFT code, with a search for lower electronic states, 2 runs (84 to 96 atoms): 29 to 49 s each on 16 vCPUs (AMD EPYC).", "RPBE single point on a slab in our DFT code, with a search for lower electronic states, 2 runs (84 to 96 atoms): 19 to 52 s each on 16 vCPUs (AMD EPYC, Intel Xeon).", "searches for saddles and their ends with a learned potential, and not DFT (96 atoms): 13 s on one shared H100.", "rev-vdW-DF2 force constants of an adsorbate by finite differences in our DFT code, 2 runs (96 atoms): 372 to 634 s each on 16 vCPUs (AMD EPYC, Intel Xeon)."]}